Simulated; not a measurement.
{"material": "amorphous SiO₂/largely crystalline HfO₂ with an oxide layer of 75% P and 25% In", "family": "dipole layers between amorphous silica and largely crystalline hafnia", "design": {"dopant": "P", "codopant": "In", "share": 25}, "added_cations_1e14_per_cm2": {"In": 1.81, "P": 5.44}, "method": "Learned potentials made this structure. NEP89 quenched the two films, and PET-MAD relaxed them, and then, with every mass set to 25 u, melted the middle of the stack at 5000 K, held it at 3200 K for 4.5 ps, cooled it to 1400 K in 9 ps and then to 100 K, and relaxed it. r²SCAN at 500 eV (PAW, Γ point, dipole correction) then relaxed it for up to 12 steps, towards 0.12 eV/Å. Atoms tagged 0 stayed where the potentials put them, and those tagged 2 moved as one body. The undoped stacks' and crystalline oxides' values were calculated beforehand in the DFT code, with the same PAW files. A threshold shift is the vacuum step of a blank, which is the same stack with a layer of HfO₂, less this stack's. In trials with P alone, no chain of bonds joined the silica to the hafnia in 3 of 16 cells. The shift of such a cell is that of two separate faces with the oxide between them, and not of a bonded gate stack.", "check_against_measurements": "This method missed its check: for six elements, differences between mean shifts were 0.32 V off, where 0.25 was allowed and predicting no change gives 0.44. That supports a large change's direction, and not its size. The other quantities are unchecked. No measured shift was compared for In. No measured shift was compared for P.", "limits": "There is no silicon channel, gate metal or fixed charge, and the layer was put at the interface by hand. The potentials have no explicit long-range electrostatics. PET-MAD's energies favour large dipoles more than r²SCAN's do, so it probably exaggerates differences between layers. The slab's free faces can set its gap. The melt's height is fixed by an assumed volume for each oxide, which the added thickness mostly repeats.", "note": "This is one small glass. Its step scatters from glass to glass by 0.6 to 1.2 V, depending on the layer, so only the mean of many is a prediction. A state's shares are as the DFT code divides it among the atoms, and another division would give other shares.", "zero_of_the_shifts": "The blank only adds HfO₂ to HfO₂, which should shift nothing, yet its vacuum step lies 0.26 ± 0.05 V from that of the stack with no layer, for an unknown cause. So the zero of these shifts is unsure by about that much, and those from the blank were mostly more negative than the measured ones.", "threshold_shift_of_all_cells_V": {"mean": -0.354, "standard_error": 0.098, "cells": 124, "mean_from_the_stack_with_no_layer": -0.081}, "r2SCAN": {"vacuum_step_hafnia_less_silica_eV": -2.491, "slab_gap_eV": 2.634, "highest_filled_state_shares": {"O": 0.96, "Si": 0.01, "Hf": 0.0, "In": 0.0, "P": 0.03}, "lowest_empty_state_shares": {"O": 0.49, "Si": 0.0, "Hf": 0.05, "In": 0.42, "P": 0.04}, "threshold_shift_V": 0.921, "largest_force_left_eV_per_angstrom": 0.114, "dopants": {"In": {"effective_coordination_number": 4.4, "oxygen_bond_angstrom": 2.129, "share_of_its_oxygens_on_Si": 0.2, "share_of_its_oxygens_on_Hf": 0.4}, "P": {"effective_coordination_number": 3.88, "oxygen_bond_angstrom": 1.537, "share_of_its_oxygens_on_Si": 0.09, "share_of_its_oxygens_on_Hf": 0.55}}, "Si_O_Si_bridges": 46, "oxygens_on_one_Si": 4, "O_O_bonds": 0}, "structure_from_the_learned_potentials": {"cell_angstrom": [10.5, 10.5, 30.0], "elements": "O Si Si O O Si Si O O Si O O O O O O Si Si O O O O O Si O O O O O Si O O Si Si Si O O O O O Si O Si O O Si O Si O O O O O O Si Si Si O Si O Si O O O O O Si Si Si O O O O O O O Hf O O Hf Hf O Hf O Hf O O Hf O O O Hf O O Hf O Hf O O Hf O O O O Hf O O O Hf Hf O O O Hf O Hf O Hf O O O Hf O Hf O Hf O O O Hf O O Hf O O Hf O Hf O O O Hf O O O O O In In O P O P O O O O O P O O P O O O P O O O P", "tags": "01110110100100100000110011110000010110001101001101000110001101001101100012212112121121211212222111121122221221122221211121122112121112212211212211111111111111111111111111", "positions_angstrom": [[3.617, 1.126, 7.342], [0.163, 0.769, 11.797], [7.748, 0.631, 11.685], [7.903, 0.931, 10.093], [2.63, 7.328, 5.515], [6.856, 5.524, 11.531], [2.938, 1.472, 11.401], [6.095, 4.151, 5.752], [7.104, 6.829, 12.495], [1.507, 3.139, 6.138], [9.418, 0.23, 5.969], [2.264, 8.352, 10.088], [2.141, 4.634, 5.899], [0.182, 6.115, 5.961], [6.02, 2.862, 10.114], [10.441, 2.784, 5.806], [6.279, 2.517, 5.943], [1.749, 6.162, 6.291], [7.219, 9.412, 6.821], [8.988, 1.961, 7.892], [3.319, 10.425, 11.529], [9.17, 1.067, 12.39], [2.459, 2.173, 5.241], [8.832, 9.543, 6.922], [6.219, 4.225, 12.282], [4.709, 8.315, 11.045], [8.889, 7.64, 10.787], [2.892, 8.287, 12.868], [9.32, 8.074, 6.526], [2.61, 7.685, 8.611], [4.846, 8.746, 6.282], [6.202, 2.205, 7.541], [6.778, 5.261, 6.743], [8.053, 8.104, 12.128], [9.443, 6.507, 6.897], [10.477, 0.916, 10.165], [6.574, 1.56, 12.293], [1.699, 2.822, 7.733], [9.465, 6.393, 8.529], [7.808, 2.2, 5.491], [0.101, 8.487, 13.295], [5.813, 6.047, 10.42], [3.26, 8.761, 6.059], [0.233, 5.556, 10.73], [5.09, 1.649, 5.226], [9.194, 1.832, 6.267], [2.769, 1.725, 9.823], [3.207, 8.816, 11.403], [9.324, 9.931, 8.42], [8.183, 5.156, 10.656], [3.969, 6.852, 8.925], [2.619, 8.9, 7.536], [6.53, 4.688, 8.243], [0.533, 9.828, 12.485], [5.7, 2.788, 11.694], [3.077, 2.262, 8.369], [6.088, 8.315, 7.188], [6.265, 6.781, 6.698], [9.318, 6.194, 10.133], [1.475, 1.698, 12.124], [3.602, 1.123, 5.711], [2.547, 4.862, 15.875], [8.343, 5.433, 6.398], [1.749, 6.509, 7.899], [7.367, 9.552, 11.845], [8.991, 8.418, 13.415], [5.746, 3.326, 8.62], [9.2, 0.876, 9.136], [5.171, 7.383, 9.839], [5.972, 8.356, 8.821], [3.092, 10.142, 5.208], [4.138, 3.494, 8.469], [3.665, 9.675, 17.659], [0.295, 7.899, 22.768], [0.344, 9.65, 24.723], [6.889, 0.573, 18.904], [1.71, 9.648, 23.248], [7.202, 3.19, 17.033], [2.842, 2.83, 17.555], [6.959, 2.642, 23.267], [0.309, 7.778, 20.605], [5.548, 0.896, 22.778], [5.835, 0.912, 20.496], [9.464, 0.788, 17.767], [9.55, 4.393, 24.359], [0.558, 6.082, 16.988], [8.403, 9.646, 24.788], [0.008, 4.601, 20.663], [1.289, 4.178, 19.136], [8.07, 4.392, 22.98], [5.315, 1.668, 16.588], [6.959, 6.143, 23.266], [3.146, 9.646, 24.782], [8.404, 6.146, 24.788], [1.71, 2.648, 23.245], [6.962, 8.216, 18.876], [5.808, 7.828, 20.612], [9.536, 9.754, 20.247], [1.288, 8.301, 18.855], [6.962, 9.644, 23.262], [1.498, 9.724, 21.109], [3.865, 0.953, 19.932], [5.589, 2.642, 24.739], [5.543, 4.391, 22.78], [1.709, 6.148, 23.248], [2.825, 7.899, 22.964], [9.238, 8.546, 17.324], [8.073, 7.894, 22.975], [9.549, 7.895, 24.358], [5.88, 4.43, 20.455], [9.564, 6.294, 20.224], [5.544, 7.887, 22.779], [8.403, 2.642, 24.792], [9.551, 0.895, 24.357], [5.59, 6.14, 24.739], [0.563, 8.017, 16.807], [0.293, 4.397, 22.767], [2.734, 9.676, 19.493], [3.95, 4.166, 20.5], [5.277, 8.237, 16.353], [0.346, 2.648, 24.724], [2.942, 2.827, 19.578], [6.6, 2.638, 21.128], [4.292, 4.396, 24.36], [5.588, 9.644, 24.729], [1.05, 4.186, 17.171], [1.412, 6.174, 21.154], [2.827, 0.896, 22.962], [9.589, 2.75, 20.599], [4.292, 7.895, 24.36], [5.342, 6.199, 19.038], [4.026, 8.5, 20.265], [0.055, 1.088, 20.725], [2.823, 4.4, 22.964], [0.345, 6.146, 24.725], [8.356, 9.764, 18.657], [0.298, 0.902, 22.766], [4.293, 0.895, 24.359], [1.076, 10.204, 16.713], [1.629, 2.44, 21.109], [8.076, 0.894, 22.972], [6.276, 6.951, 17.563], [3.146, 2.647, 24.775], [3.146, 6.149, 24.78], [7.676, 5.629, 16.982], [3.725, 2.958, 14.735], [0.542, 7.266, 12.339], [2.66, 6.752, 14.101], [3.263, 1.388, 16.071], [9.494, 3.93, 17.525], [3.898, 8.956, 16.313], [4.39, 5.492, 14.453], [5.66, 2.953, 17.246], [0.701, 2.12, 16.527], [1.922, 5.311, 12.728], [6.617, 9.63, 21.141], [5.016, 4.242, 16.507], [0.717, 8.111, 14.747], [0.437, 0.897, 17.409], [1.181, 0.983, 18.849], [2.855, 7.839, 16.111], [8.075, 4.343, 17.744], [5.336, 3.052, 18.727], [9.907, 5.097, 13.129], [3.806, 10.07, 15.261], [3.886, 4.348, 15.303], [7.637, 4.43, 19.179], [6.69, 6.126, 21.213], [4.125, 2.448, 11.949], [0.484, 5.684, 12.314]]}, "structure_after_r2SCAN": {"cell_angstrom": [10.5, 10.5, 30.0], "elements": "O Si Si O O Si Si O O Si O O O O O O Si Si O O O O O Si O O O O O Si O O Si Si Si O O O O O Si O Si O O Si O Si O O O O O O Si Si Si O Si O Si O O O O O Si Si Si O O O O O O O Hf O O Hf Hf O Hf O Hf O O Hf O O O Hf O O Hf O Hf O O Hf O O O O Hf O O O Hf Hf O O O Hf O Hf O Hf O O O Hf O Hf O Hf O O O Hf O O Hf O O Hf O Hf O O O Hf O O O O O In In O P O P O O O O O P O O P O O O P O O O P", "tags": "01110110100100100000110011110000010110001101001101000110001101001101100012212112121121211212222111121122221221122221211121122112121112212211212211111111111111111111111111", "positions_angstrom": [[3.617, 1.126, 7.342], [0.154, 0.852, 11.744], [7.746, 0.66, 11.676], [7.891, 0.92, 10.083], [2.63, 7.328, 5.515], [6.864, 5.547, 11.535], [2.934, 1.526, 11.375], [6.095, 4.151, 5.752], [7.129, 6.855, 12.495], [1.507, 3.139, 6.138], [9.418, 0.23, 5.969], [2.284, 8.385, 10.079], [2.141, 4.634, 5.899], [0.182, 6.115, 5.961], [6.044, 2.876, 10.114], [10.441, 2.784, 5.806], [6.279, 2.517, 5.943], [1.749, 6.162, 6.291], [7.219, 9.412, 6.821], [8.988, 1.961, 7.892], [3.356, 10.494, 11.495], [9.167, 1.136, 12.366], [2.459, 2.173, 5.241], [8.832, 9.543, 6.922], [6.241, 4.236, 12.282], [4.728, 8.347, 11.031], [8.906, 7.66, 10.783], [2.923, 8.436, 12.844], [9.32, 8.074, 6.526], [2.61, 7.685, 8.611], [4.846, 8.746, 6.282], [6.202, 2.205, 7.541], [6.778, 5.261, 6.743], [8.079, 8.127, 12.124], [9.443, 6.507, 6.897], [10.467, 0.984, 10.127], [6.562, 1.574, 12.293], [1.699, 2.822, 7.733], [9.465, 6.393, 8.529], [7.808, 2.2, 5.491], [0.147, 8.574, 13.221], [5.804, 6.064, 10.442], [3.26, 8.761, 6.059], [0.236, 5.59, 10.746], [5.09, 1.649, 5.226], [9.194, 1.832, 6.267], [2.736, 1.73, 9.808], [3.241, 8.893, 11.354], [9.324, 9.931, 8.42], [8.186, 5.177, 10.66], [3.969, 6.852, 8.925], [2.619, 8.9, 7.536], [6.53, 4.688, 8.243], [0.522, 9.895, 12.377], [5.706, 2.81, 11.681], [3.077, 2.262, 8.369], [6.088, 8.315, 7.188], [6.265, 6.781, 6.698], [9.322, 6.208, 10.126], [1.474, 1.761, 12.102], [3.602, 1.123, 5.711], [2.938, 5.18, 15.623], [8.343, 5.433, 6.398], [1.749, 6.509, 7.899], [7.397, 9.58, 11.88], [9.048, 8.424, 13.396], [5.746, 3.326, 8.62], [9.185, 0.881, 9.117], [5.17, 7.391, 9.833], [5.972, 8.356, 8.821], [3.092, 10.142, 5.208], [4.138, 3.494, 8.469], [4.066, 10.025, 17.383], [0.793, 8.262, 22.525], [0.842, 10.013, 24.48], [7.334, 0.987, 18.695], [2.208, 10.012, 23.005], [7.625, 3.588, 16.742], [3.272, 3.146, 17.282], [7.456, 3.005, 23.024], [0.774, 8.142, 20.382], [6.045, 1.26, 22.535], [6.287, 1.268, 20.28], [9.918, 1.151, 17.704], [10.048, 4.756, 24.116], [0.996, 6.392, 16.85], [8.9, 10.009, 24.545], [0.507, 4.96, 20.427], [1.762, 4.504, 18.894], [8.568, 4.755, 22.737], [5.762, 2.02, 16.326], [7.456, 6.506, 23.023], [3.643, 10.01, 24.54], [8.902, 6.509, 24.545], [2.207, 3.011, 23.002], [7.319, 8.651, 18.607], [6.274, 8.19, 20.355], [10.007, 10.088, 20.1], [1.763, 8.652, 18.666], [7.46, 10.007, 23.019], [1.999, 10.093, 20.885], [4.34, 1.315, 19.676], [6.086, 3.005, 24.496], [6.041, 4.754, 22.537], [2.206, 6.512, 23.005], [3.322, 8.262, 22.721], [9.633, 8.879, 17.249], [8.571, 8.257, 22.732], [10.046, 8.258, 24.115], [6.344, 4.793, 20.186], [10.044, 6.644, 20.008], [6.042, 8.25, 22.536], [8.901, 3.005, 24.549], [10.048, 1.258, 24.114], [6.087, 6.503, 24.496], [0.935, 8.329, 16.67], [0.791, 4.76, 22.524], [3.206, 10.047, 19.251], [4.414, 4.527, 20.245], [5.57, 8.492, 16.077], [0.844, 3.011, 24.481], [3.418, 3.182, 19.313], [7.052, 3.0, 20.878], [4.79, 4.759, 24.117], [6.086, 10.007, 24.486], [1.466, 4.489, 16.941], [1.898, 6.534, 20.916], [3.325, 1.259, 22.719], [10.086, 3.113, 20.396], [4.79, 8.258, 24.117], [5.826, 6.566, 18.758], [4.499, 8.878, 20.032], [0.542, 1.448, 20.487], [3.321, 4.764, 22.721], [0.842, 6.509, 24.482], [8.781, 10.136, 18.537], [0.796, 1.265, 22.523], [4.791, 1.258, 24.116], [1.43, 10.514, 16.52], [2.128, 2.8, 20.873], [8.573, 1.257, 22.729], [6.717, 7.351, 17.283], [3.644, 3.01, 24.532], [3.644, 6.512, 24.537], [8.127, 6.021, 16.776], [4.096, 3.25, 14.491], [0.62, 7.344, 12.294], [2.764, 6.849, 13.98], [3.723, 1.678, 15.831], [9.92, 4.278, 17.286], [4.217, 9.254, 16.042], [4.677, 5.773, 14.102], [6.092, 3.326, 16.949], [1.072, 2.439, 16.323], [1.912, 5.355, 12.742], [7.13, 9.984, 20.892], [5.424, 4.587, 16.186], [0.825, 8.301, 14.663], [0.86, 1.229, 17.222], [1.681, 1.328, 18.627], [3.126, 8.186, 15.911], [8.506, 4.708, 17.49], [5.756, 3.465, 18.424], [9.89, 5.269, 13.149], [4.157, 10.354, 14.975], [4.276, 4.65, 15.012], [8.084, 4.753, 18.932], [7.147, 6.486, 20.964], [4.121, 2.502, 11.91], [0.489, 5.77, 12.314]]}, "run_times": ["melt and quench of 2 cells with the learned potential PET-MAD, 64 runs (170 atoms): 2,141 to 4,055 s each on 4 vCPUs (AMD EPYC, Intel Xeon).", "r²SCAN relaxation, 128 runs (170 atoms): 120 to 1,456 s each on 16 vCPUs (AMD EPYC, Intel Xeon).", "HSE06 single point, 4 runs (170 atoms): 403 to 1,291 s each on 16 vCPUs (AMD EPYC, Intel Xeon)."]}